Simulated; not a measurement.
{"formula": "Ba6RhBi2", "space_group": "P2_1/c", "property": "electric field gradients and quadrupole couplings", "method": {"name": "r²SCAN+rVV10", "program": "dft", "known_error": "In our tests on 74 crystals, none a known magnet or with a U, 83 quadrupole couplings lay typically 10% from the measured ones, but small ones can be far off, and in four salts with nearly degenerate d orbitals Fe's Mössbauer splittings were mostly 1.6 to 3 times too large."}, "notes": ["The gradients are for atoms at rest. Vzz is the tensor's principal value of largest size. A coupling is the size of eQVzz/h, for the isotope's tabulated quadrupole moment Q (Stone, IAEA, INDC(NDS)-0833, 2021, and for Bi arXiv:2503.19488). A site's number counts its element's sites in the structure's order. The gradients are calculated with harder PAW data than usual, which can change the gradients at elements other than Bi by about a tenth.", "Spin–orbit coupling is left out, which can move the gradients at and beside Bi. In our tests it moved some heavy elements' by next to nothing, and Bi's in Bi₂Se₃ by over half.", "The gradients are those of the magnetic state, whose order, uneven filling of the orbitals or slight distortion can give a site a gradient or an asymmetry that the structure's symmetry forbids. Where it makes a site's atoms differ, the largest is given. An NQR line leaves out the hyperfine field of that order, which would split it.", "The remaining notes are on the crystal's structure and ground state.", "r²SCAN+rVV10 can give a metal moments that are too large, or that the real one lacks, and can choose the wrong order."], "caution": "Some of these results are doubtful; see the notes after them.", "structure": {"cell": {"a": 7.764, "b": 9.485, "c": 13.16, "beta": 124.08}, "sites": [["Ba", "4e", 0.1378, 0.0332, 0.2573], ["Ba", "4e", 0.2056, 0.7049, 0.0553], ["Ba", "4e", 0.3797, 0.1595, 0.0535], ["Rh", "2a", 0, 0, 0], ["Bi", "4e", 0.297, 0.1107, 0.7412]], "relaxed_in": "r²SCAN+rVV10", "starting_structure": "a calculated one from the Alexandria database"}, "values": {"sites": {"Ba1": {"Vzz_1e21_V_per_m2": -9.24, "asymmetry": 0.74, "isotope": "137Ba", "quadrupole_coupling_size_MHz": 52.7, "highest_NQR_line_MHz": 28.6}, "Ba2": {"Vzz_1e21_V_per_m2": 10.0, "asymmetry": 0.07, "isotope": "137Ba", "quadrupole_coupling_size_MHz": 57.2, "highest_NQR_line_MHz": 28.6}, "Ba3": {"Vzz_1e21_V_per_m2": -3.83, "asymmetry": 0.9, "isotope": "137Ba", "quadrupole_coupling_size_MHz": 21.9, "highest_NQR_line_MHz": 12.3}, "Rh": {"Vzz_1e21_V_per_m2": 2.04, "asymmetry": 0.63}, "Bi": {"Vzz_1e21_V_per_m2": -11.7, "asymmetry": 0.65, "Vzz_axis": "at 27° to its shortest bond (to Ba)", "isotope": "209Bi", "quadrupole_coupling_size_MHz": 119, "highest_NQR_line_MHz": 19.1}}}, "ground_state": {"method": "r²SCAN+rVV10", "program": "dft", "energy_above_hull_meV_per_atom": 62, "magnetic_order": "ferromagnetic", "kind_of_order_is_decided_in_this_method": false}, "notes_on_the_results": {"notes": ["By Löwdin's projections, Bi's p orbital along the axis of Vzz holds 1.31 electrons, and the two across it 1.30 each on average. These counts move charge from anions to cations, so they compare only between sites with like neighbours, and to about 0.03 electron. In our tests an imbalance of under 0.2 electron followed the gradient poorly.", "At Ba1, Ba2, Ba3 and Rh, a coarser mesh of k-points may change the gradient by up to a quarter, or by 0.04 × 10²¹ V/m² where it is small.", "Where the asymmetry is near 1, Vzz's sign and axis say little.", "The remaining notes are on the crystal's structure and ground state.", "The magnetic order is undecided, since a rougher run with opposed spins, which are slight within the atomic spheres, ended near or below parallel spins and wasn't followed up."]}, "run_times": {"this_property": ["r²SCAN+rVV10 single point with electric field gradients (18 atoms, 252 k-points, spin-polarised, 800 eV cutoff): 8.8 min on 32 vCPUs (AMD EPYC).", "r²SCAN+rVV10 single point with electric field gradients (18 atoms, 120 k-points, spin-polarised, 800 eV cutoff): 9.1 min on 16 vCPUs (AMD EPYC).", "r²SCAN+rVV10 single point (18 atoms, 120 k-points, spin-polarised): 3.8 min on 16 vCPUs (AMD EPYC).", "Together these used 8.1 vCPU-hours."]}}